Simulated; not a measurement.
{"material": "amorphous Ta₄₃Zr₃₈Ti₁₉ oxide", "nominal_atomic_percent": {"O": 68.9, "Ta": 13.37, "Ti": 5.91, "Zr": 11.82}, "how_its_cells_were_made": "The learned potential PET-MAD-S 1.6 cooled 6 melts of about 102 atoms (starting temperature 4200 to 4400 K) at 91 to 97 K/ps, with its pressure corrected to DFT's, to 45% of their starting temperature, and then to 300 K in a few ps. VASP, in r²SCAN+rVV10 without spin, then relaxed each glass's atoms and volume at 0 K. Springs kept the hot anions from pairing. So fast a quench leaves more disorder than a real glass has, and the composition may really crystallise or unmix.", "cell": "Number 6 of 6. One cell's values scatter about the glass's.", "atoms_in_the_cell": {"O": 71, "Ta": 14, "Ti": 6, "Zr": 12}, "structure": {"method": "A learned potential's quench, last relaxed in r²SCAN+rVV10 by our DFT code.", "cubic_cell_side_angstrom": 10.906, "positions_angstrom": {"O": [[4.94, 10.79, 2.06], [7.88, 10.71, 1.21], [7.24, 8.97, 10.55], [6.63, 6.61, 3.72], [0.3, 3.46, 0.4], [7.42, 0.6, 7.32], [0.45, 8.5, 5.57], [2.4, 4.16, 9.17], [1.32, 10.36, 6.88], [5.53, 1.35, 4.99], [3.66, 1.65, 9.75], [5.99, 1.75, 0.03], [1.12, 1.73, 9.47], [1.48, 1.54, 1.44], [0.61, 8.06, 8.19], [5.59, 8.77, 3.87], [0.76, 6.75, 2.22], [8.21, 4.99, 6.15], [2.43, 7.63, 0.34], [1.44, 9.11, 3.39], [3.84, 9.66, 8.03], [4.48, 6.57, 10.25], [3.03, 7.1, 8.29], [2.42, 2.13, 7.03], [0.06, 5.63, 7.31], [2.69, 5.1, 6.69], [3.81, 2.78, 1.43], [8.87, 5.28, 9.05], [10.05, 2.82, 7.68], [7.22, 2.92, 8.67], [0.76, 3.7, 5.61], [4.6, 0.99, 7.4], [9.46, 5.47, 1.52], [9.08, 1.64, 10.06], [0.91, 6.15, 4.78], [5.17, 3.89, 10.05], [9.67, 8.9, 2.76], [3.99, 7.41, 2.46], [5.47, 6.5, 5.83], [6.39, 2.25, 2.59], [6.26, 8.41, 8.18], [5.33, 5.17, 1.63], [9.49, 7.79, 10.44], [1.37, 4.14, 2.95], [0.42, 5.97, 10.18], [3.57, 10.6, 4.72], [10.41, 10.15, 0.37], [3.04, 8.01, 5.4], [7.52, 4.39, 3.47], [2.44, 4.98, 0.81], [9.02, 9.65, 5.6], [7.34, 10.53, 3.75], [3.67, 5.51, 4.07], [0.91, 0.69, 4.42], [6.04, 0.21, 9.26], [4.77, 9.02, 10.5], [3.07, 2.84, 4.62], [9.33, 6.93, 4.4], [9.86, 1.66, 2.12], [9.1, 7.99, 7.74], [5.51, 3.79, 5.37], [9.82, 10.87, 8.02], [7.11, 6.36, 10.75], [8.48, 1.73, 5.02], [9.91, 3.61, 3.82], [7.42, 3.99, 0.56], [6.16, 9.96, 5.86], [7.68, 7.88, 1.94], [4.7, 3.4, 7.67], [6.1, 5.77, 8.51], [2.02, 10.01, 9.79]], "Ta": [[5.35, 10.69, 3.86], [6.69, 5.16, 5.11], [7.18, 4.63, 9.6], [4.42, 7.24, 4.35], [5.67, 10.11, 7.67], [0.13, 7.75, 3.6], [1.8, 10.09, 4.98], [10.05, 6.78, 8.96], [3.06, 8.48, 9.76], [8.89, 9.14, 0.82], [10.29, 9.35, 7.13], [5.57, 3.23, 1.24], [4.3, 2.42, 6.01], [0.35, 5.25, 0.99]], "Ti": [[8.81, 1.7, 8.33], [3.68, 6.31, 1.06], [7.81, 0.17, 5.6], [6.1, 7.61, 9.83], [2.23, 4.51, 4.53], [5.35, 2.09, 9.09]], "Zr": [[0.64, 2.25, 3.15], [4.04, 5.21, 8.49], [2.39, 2.94, 0.01], [10.07, 4.99, 5.31], [1.69, 6.93, 6.72], [1.07, 3.51, 7.66], [6.07, 10.61, 0.36], [7.82, 8.41, 3.88], [8.32, 2.44, 3.2], [10.73, 1.17, 0.18], [7.44, 5.8, 1.83], [2.56, 0.5, 8.36]]}}, "density": {"method": "The volume that VASP's r²SCAN+rVV10 gave after the learned potential's quench.", "known_error": "It was 4% from the measured density (root mean square) in 45 oxide glasses and dense films.", "g_per_cm3": 6.47}, "thermal_conductivity": {"method": "Calculated by the harmonic theory of Allen and Feldman, in r²SCAN+rVV10 without spin, by our plane-wave PAW DFT code. That relaxed the cell's atoms again at its volume, to 0.003 eV/Å, and found its force constants by perturbation theory, at 500 eV and Γ. They were interpolated to 4×4×4 wavevectors, with the long-ranged forces of the Born charges. A mode's diffusivity sums its couplings to the others by the heat flux, and we gave that sum's delta function a Gaussian's standard deviation of 1.1 meV, which is four spacings of the lower half of the modes. The modes have Bose–Einstein statistics, and the structure is frozen at every temperature. Anharmonicity, the long free paths of sound waves, any electrons' heat and a film's interfaces are left out.", "known_error": "It usually reads low, and it failed its check on films. For about 55 bulk oxide glasses at room temperature, it gave a median 0.8 of the measured value, and 0.65 to 1.1 for eight in ten. About a quarter of those were measured as diffusivities, which we multiplied by our own heat capacities. For 19 oxide and nitride films the median was 0.8 too, but that range was 0.5 to 1.6, and it predicted the changes between one laboratory's films no better than assuming none. In–Zn and In–Ga–Zn oxides read 0.45 to 0.75, and no oxide of Hf or Zr could be checked. Other temperatures are nearly unchecked, and the cold values can be much lower still, as Si₃N₄'s was at 100 K.", "at_300_k_w_per_m_k": 0.81, "along_x_y_and_z_at_300_k_w_per_m_k": [0.835, 0.831, 0.765], "by_temperature_w_per_m_k": {"100 K": 0.387, "150 K": 0.542, "200 K": 0.66, "250 K": 0.747, "300 K": 0.81, "400 K": 0.892, "500 K": 0.939, "600 K": 0.968}}, "dielectric_response": {"method": "Perturbation theory in r²SCAN+rVV10 by our DFT code, on a shifted 2×2×2 mesh, with the ions' part from the harmonic modes at Γ. One soft mode can dominate that part in a cell.", "known_error": "These weren't themselves checked against measurements. In 356 oxide cells both constants were a median 2% above those of a method in VASP, whose static constant erred by about 25% against measured oxides. That one was 1.6 to 1.8 times too high for five of nine films with much La or Zr, and only 0.4 to 0.6 of the four highest measured constants, those of Nb₂O₅, SrTa₂O₆, LaLuO₃ and a bismuth borate.", "electronic_dielectric_constant": 4.71, "static_dielectric_constant": 22.2, "mean_born_charges_e": {"O": -2.53, "Ta": 6.16, "Ti": 4.93, "Zr": 5.32}}, "run_times": ["r²SCAN+rVV10 relaxation, perturbation theory with a field and Allen–Feldman sums in our DFT code (103 atoms): 659 s on 16 vCPUs (AMD EPYC)."]}